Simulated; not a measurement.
{"formula": "As2Se3", "space_group": "P-3m1", "property": "Raman spectrum", "method": {"name": "harmonic modes at Γ, from force constants by displacements in r²SCAN+rVV10, and Born charges and Raman tensors by perturbation theory in r²SCAN, with Placzek's formula for a powder's areas at 532 nm and 300 K, off resonance", "program": "The DFT code, with our own scripts for the modes, their symmetries and their areas", "known_error": "In our tests on 40 insulators, half of 110 measured Raman lines were met within 1.4%, and nine in ten within 7%."}, "notes": ["Strongest means of largest area. Widths aren't calculated, and a narrow line may stand taller.", "Only a few kinds of bond are examined in naming a mode's motion, so it may also stretch others.", "Wavevectors q are in the reciprocal axes of the conventional cell."], "caution": "Some of these results are doubtful; see the notes after them.", "values": {"lines_allowed_by_symmetry": 4, "strongest_line_cm-1": null, "strongest_line_percent_of_area": null, "strongest_line_efficiency_1e-9_per_cm_per_sr": null, "total_efficiency_1e-9_per_cm_per_sr": null, "lines": [{"frequency_cm-1": 65, "symmetry": "Eg", "area_percent_of_strongest": null, "kinetic_energy_and_motion": "As 64%, Se 36%"}, {"frequency_cm-1": 103, "symmetry": "A1g", "area_percent_of_strongest": null, "kinetic_energy_and_motion": "Se 63%, As 37%"}, {"frequency_cm-1": 148, "symmetry": "Eg", "area_percent_of_strongest": null, "kinetic_energy_and_motion": "Se 64%, As 36%"}, {"frequency_cm-1": 257, "symmetry": "A1g", "area_percent_of_strongest": null, "kinetic_energy_and_motion": "As 63%, Se 37%; stretches As–Se"}], "optical_modes_by_where_symmetry_allows_them": {"Raman": "2A1g + 2Eg", "infrared": "2A2u + 2Eu"}, "mean_electronic_permittivity": 24.82}, "measured": ["Measured on As2Se3 (phase not stated): electronic permittivity 10.5 (along a, 300 K)."], "structure": {"cell": {"a": 3.764, "c": 9.514}, "sites": [["As", "2d", "1/3", "2/3", 0.1845], ["Se", "1a", 0, 0, 0], ["Se", "2d", "1/3", "2/3", 0.6623]], "relaxed_in": "r²SCAN+rVV10", "starting_structure": "a calculated one from the Alexandria database"}, "ground_state": {"method": "r²SCAN+rVV10", "program": "dft", "energy_above_hull_meV_per_atom": 39, "magnetic_order": "none"}, "notes_on_the_results": {"notes": ["In r²SCAN+rVV10 the least direct gap is only 0.66 eV, under our limit of 0.7 eV, below which a response of third order depends strongly on the gap, and may not be converged. So the lines' areas are unsettled, and nothing that rests on them counts as a value.", "By the unsettled areas, the line of largest area, at 148 cm⁻¹ and of symmetry Eg, has an efficiency of 402669 × 10⁻⁹ per cm and steradian, and 50% of the area of all the lines. Together, they have 797453 × 10⁻⁹ per cm and steradian.", "The line at 65 cm⁻¹ is 77% as strong as the strongest, so the calculation's error could make them change places.", "For the three strongest lines by the unsettled areas, the sites with at least 15% of the kinetic energy are: Se2 (64%) and As (36%) in the Eg line at 148 cm⁻¹; As (64%) and Se2 (36%) in the Eg line at 65 cm⁻¹; Se2 (63%) and As (37%) in the A1g line at 103 cm⁻¹. An element's sites are numbered in the structure's order.", "With a least direct gap of only 0.66 eV in r²SCAN+rVV10, the Raman strengths are rough, and in our test a gap of 1.2 eV gave ZnO the wrong strongest line. They grow fast as a gap narrows, so any error in the gap shows in them, and a laser of 2.33 eV that is near the real gap, or above it, gives other strengths, by resonance.", "Its harmonic spectrum, by frozen waves, has a mode of 61i cm⁻¹ at q = (1/4, 1/4, 0), so the crystal may distort at 0 K, and all of this is for the undistorted structure.", "The remaining notes are on the crystal's structure and ground state.", "The crystal lies 39 meV per atom above another structure of this formula, a measured one (COD 9011471) in space group P2_1/c.", "At its size, the gap in r²SCAN+rVV10 is typically 20 to 40% too narrow, by our tests, and can be under half the real one."]}, "run_times": {"this_property": ["r²SCAN+rVV10 finite-difference Γ-point phonons with their ground state, 2 runs (5 atoms): 25 s (400 k-points) and 67 s (1,701 k-points) on 16 vCPUs (AMD EPYC).", "r²SCAN DFPT permittivity and Born charges with their ground state (5 atoms, 400 k-points, 1,536-point k-mesh for the density and further k-points of its own for the field's response): 82 s on 16 vCPUs (Intel Xeon).", "r²SCAN DFPT Raman tensors and χ⁽²⁾ with their ground state (5 atoms, 108 k-points, 1,792-point k-mesh for the density and further k-points of its own for the field's response): 6.0 min on 16 vCPUs (AMD EPYC).", "Together these used 2.4 vCPU-hours."]}}